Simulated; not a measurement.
{"formula": "LiH2I", "space_group": "Cmcm", "property": "relaxed structure and formation energy", "method": {"name": "r²SCAN+rVV10", "program": "dft", "known_error": "On layered crystals in our tests, it missed measured formation enthalpies by 0.08 eV per atom and volumes by 1.9% on average. Its competing phases and elements may have used any of our builds. Put on one zero, their energies agreed within 0.13 meV per atom in nine of ten, but about one magnetic run in fifty ended in another state."}, "notes": ["The values with spin–orbit coupling rest on a further run, with no atom moved. All the others leave it out.", "The hull is built from a list of measured and predicted phases of these elements, in the same method. Most of those were relaxed by a learned potential and then loosely by DFT, which in a few left the potential's cell as it was.", "The formation energy leaves out zero-point energy, which matters with so much hydrogen.", "The formation energy is relative to bcc Li, H₂ molecules and solid I₂.", "Our list of phases has no other structure of this formula, so none was compared.", "The gap in r²SCAN+rVV10 is typically 20 to 30% too narrow, by our tests.", "With spin–orbit coupling a gap in r²SCAN+rVV10 is usually too narrow, so it needn't be nearer the real one than the gap without."], "values": {"formation_energy_eV_per_atom": -0.663, "energy_above_hull_meV_per_atom": 22, "cohesive_energy_eV_per_atom": 2.6, "band_gap_eV": 5.59, "gap_is_direct": false, "least_direct_gap_eV": 5.81, "density_g_per_cm3": 2.85, "volume_Å3_per_atom": 19.76, "magnetic_order": "none", "formation_energy_with_spin_orbit_eV_per_atom": -0.655, "band_gap_with_spin_orbit_eV": 5.41, "least_direct_gap_with_spin_orbit_eV": 5.57, "dimensions_of_bonding": 2, "is_polar": false, "nearest_neighbours_Å": {"H–H": 0.75, "Li–I": 2.78}, "neighbours": {"Li": "4 I (2 at 2.78 and 2 at 2.79 Å) [LiI₄ tetrahedron, angles 104 to 127°]", "H": "1 H at 0.75 Å", "I": "4 Li (2 at 2.78 and 2 at 2.79 Å)"}, "shortest_distances_of_other_pairs_Å": {"Li–Li": 3.42}, "lowest_mixture_of_other_formulas": [{"formula": "H2", "space_group": "I4/mmm", "share_of_atoms": 0.5, "formation_energy_eV_per_atom": -0.004, "structure_is_from": "the Materials Project"}, {"formula": "LiI", "space_group": "Fm-3m", "share_of_atoms": 0.5, "formation_energy_eV_per_atom": -1.365, "structure_is_from": "the Materials Project"}], "energy_above_that_mixture_meV_per_atom": 22}, "structure": {"cell": {"a": 4.666, "b": 13.619, "c": 4.976}, "sites": [["Li", "4c", 0, 0.2396, 0.25], ["H", "8f", 0, 0.4379, 0.6751], ["I", "4c", 0, 0.852, 0.25]], "relaxed_in": "r²SCAN+rVV10", "before_relaxation": {"source": "a calculated one from the Alexandria database", "space_group": "Cmcm", "cell": {"a": 4.69, "b": 15.325, "c": 4.865}, "sites": [["Li", "4c", 0, 0.245, 0.25], ["H", "8f", 0, 0.4429, 0.6727], ["I", "4c", 0, 0.8427, 0.25]]}}, "notes_on_the_results": {"notes": ["DFT reaches this structure both by itself and after a learned potential has taken the relaxation's first steps. No distortion of lower symmetry was looked for, except any that an order of spins or orbitals brings, so the crystal may be unstable against one.", "Through its 4 I, Li shares edges with 4 Li, and corners with 4 Li (Li–I–Li 113 to 127°).", "The strongest bonds, judged by their lengths, form layers and separate H₂ groups, and the shortest contact between those is H–H at 2.43 Å. That joins two of one kind of part, and not parts of different kinds.", "No moments survive from a start with parallel spins.", "The band gap is indirect, from a point near k = (0.22, 0, 0) to a point near k = (0, 1, 0.34). The least direct gap lies at a point near k = (0, 1, 0.34). Here k is in the reciprocal axes of the conventional cell."]}, "run_times": {"relaxation_and_ground_state": ["The learned potential PET-MAD, first guess at the structure, which DFT may not use (8 atoms): 18 s on 4 vCPUs (Intel Xeon).", "r²SCAN+rVV10 single point, 3 runs (8 atoms): from 5 s (75 k-points, spin-polarised) to 9 s (36 k-points) on 4 vCPUs, summing to 19 s.", "r²SCAN+rVV10 relaxation, 3 runs (8 atoms): from 10 s (36 k-points, 5 steps) to 42 s (75 k-points, 11 steps) on 4 vCPUs (Intel Xeon), summing to 73 s.", "r²SCAN+rVV10 relaxation (8 atoms, 240 k-points, 2 steps): 7 s on 16 vCPUs (Intel Xeon).", "r²SCAN+rVV10 single point with band energies, 3 runs (8 atoms, 75 k-points): from 7 s (bands at 94 k-points) to 15 s (bands at 21 k-points) on 4 vCPUs (Intel Xeon), summing to 30 s.", "r²SCAN+rVV10+SOC single point with band energies, 2 runs (8 atoms, 36 k-points): 3 s (with a search for the band edges over many further k-points) and 5 s (bands at 14 k-points) on 16 vCPUs.", "Together these used 13 vCPU-minutes."]}}